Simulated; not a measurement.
{"formula": "Ir3ZnB2", "space_group": "Pmma", "property": "plasma frequency and Fermi velocity", "method": {"name": "r²SCAN", "program": "The DFT code and BoltzTraP2 26.3.1", "known_error": "In our tests on 28 metals, its plasma frequencies missed the measured ones by 13% in the median and were mostly too high, most of all in the magnets Fe and FeSn, at 1.7 and 2.6 times the measured."}, "notes": ["BoltzTraP2 interpolated the bands from 624 irreducible k-points. The sums over the Fermi surface are at 300 K, without spin–orbit coupling. The plasma frequency is Drude's, unscreened. All electrons are taken to have one mean free path λ, which isn't calculated. Correlations that make electrons heavier are left out."], "values": {"plasma_frequency_eV": 4.79, "rms_fermi_velocity_1e5_m_per_s": 6.03, "resistivity_times_mean_free_path_1e-16_ohm_m2": 13.5, "lowest_plasma_frequency_eV": 3.49, "highest_plasma_frequency_eV": 5.65, "resistivity_times_mean_free_path_along_best_axis_1e-16_ohm_m2": 9.88, "resistivity_times_mean_free_path_along_worst_axis_1e-16_ohm_m2": 24.3}, "structure": {"cell": {"a": 5.633, "b": 2.882, "c": 8.729}, "sites": [["Ir", "2a", 0, 0, 0], ["Ir", "4j", 0.0014, 0.5, 0.2874], ["Zn", "2e", 0.25, 0, 0.4937], ["B", "2e", 0.25, 0, 0.7893], ["B", "2f", 0.25, 0.5, 0.1095]], "relaxed_in": "r²SCAN", "starting_structure": "a calculated one from the Alexandria database"}, "ground_state": {"method": "r²SCAN", "program": "dft", "energy_above_hull_meV_per_atom": 17, "magnetic_order": "none"}, "notes_on_the_results": {"notes": ["The plasma frequency is 5.65 eV along b, 4.98 along c and 3.49 along a, with a root mean square of 4.79. On their own k-mesh, these sums have 0.29 states per eV and atom at the Fermi level.", "The resistivity times λ is 9.88 × 10⁻¹⁶ Ω m² along b, 12.6 along c and 24.3 along a, with a harmonic mean of 13.5."]}, "run_times": {"this_property": ["r²SCAN single point with band energies, 5 runs (12 atoms, 300 k-points): from 10 s (bands at 108 k-points) to 18 s (bands at 320 k-points) on 16 vCPUs (AMD EPYC), summing to 73 s.", "BoltzTraP2, band interpolation and Boltzmann transport, 3 runs (12 atoms, 9 bands): from 7 s (108 irreducible k-points) to 10 s (624 irreducible k-points) on 4 vCPUs, summing to 24 s.", "Together these used 21 vCPU-minutes."]}}